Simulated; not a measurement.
{"formula": "Ca2AsP", "space_group": "P-6m2", "property": "band gap", "method": {"name": "HSE06, without phonons or spin–orbit coupling, but for the values that name the coupling", "program": "dft", "known_error": "In our tests on 27 semiconductors to which it gave under 1 eV, HSE06 missed the measured gap by 0.2 eV on average."}, "notes": ["The change that spin–orbit coupling makes to the gap is from HSE06 made self-consistent with it.", "In our tests on 16 gaps under 4 eV, HSE06 with the coupling was 0.2 eV narrower than measured on average, and it can be 1 eV narrower in an ionic crystal."], "caution": "The crystal's structure or ground state is in some doubt; see the notes after the results.", "structure": {"cell": {"a": 4.504, "c": 11.401}, "sites": [["Ca", "1a", 0, 0, 0], ["Ca", "1b", 0, 0, 0.5], ["Ca", "2h", "1/3", "2/3", 0.2439], ["As", "2i", "2/3", "1/3", 0.386], ["P", "2i", "2/3", "1/3", 0.1031]], "relaxed_in": "r²SCAN+rVV10", "starting_structure": "a calculated one from the Alexandria database"}, "values": {"band_gap_eV": 0.58, "gap_type": "direct", "valence_top_at": "Γ", "conduction_bottom_at": "Γ", "least_direct_gap_eV": 0.58, "band_gap_with_spin_orbit_eV": 0.52, "least_direct_gap_with_spin_orbit_eV": 0.52}, "ground_state": {"method": "r²SCAN+rVV10", "program": "dft", "energy_above_hull_meV_per_atom": 34, "band_gap_eV": 0.22, "magnetic_order": "none"}, "notes_on_the_results": {"notes": ["The remaining notes are on the crystal's structure and ground state.", "Another structure of this formula, one from Alexandria in space group P-6m2 too but with its atoms arranged differently, lies 17 meV per atom below the crystal."]}, "run_times": {"this_property": ["HSE06 single point with band energies, 2 runs (8 atoms, 108 k-points): 20 s (bands at 1 k-point) and 20 s (bands at 3 k-points) on 16 vCPUs.", "r²SCAN+SOC single point with band energies (8 atoms, 108 k-points, with a search for the band edges over many further k-points): 5 s on 16 vCPUs (AMD EPYC).", "HSE06+SOC single point (8 atoms, 108 k-points): 2.6 min on 16 vCPUs (Intel Xeon).", "HSE06+SOC single point with band energies (8 atoms, 108 k-points, bands at 3 k-points): 3.2 min on 16 vCPUs (AMD EPYC).", "r²SCAN single point, 2 runs (8 atoms): 7 s (50 k-points) and 11 s (256 k-points) on 4 vCPUs (Intel Xeon).", "r²SCAN single point with band energies, 2 runs (8 atoms, 147 k-points): 10 s (bands at 3 k-points) and 30 s (bands at 71 k-points) on 4 vCPUs (Intel Xeon).", "Together these used 1.8 vCPU-hours."]}}